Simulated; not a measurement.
{"property": "capture of carriers at a defect's level", "host": "4H-SiC", "formula": "SiC", "space_group": "P6_3mc", "defect": "vanadium (V, which isn't a vacancy) on a site of Si next to an interstitial F", "symbol": "V_Si–F_i", "level": "(+2/+1)", "lies_on": "the quasi-cubic site of Si", "series": ["Capture at the levels of V_Si–F_i in 4H-SiC", "Capture at the (+2/+1) level of V_Si in 4H-SiC, alone and with a neighbouring defect", "Capture at the (+2/+1) level of F_i in 4H-SiC, alone and with a neighbouring defect"], "method": "Every value is calculated by DFT, and not measured, in our plane-wave PAW DFT code. Each is under its method's name: the screened hybrid HSE06; DD-r²SCAN, which is r²SCAN with a share of 1/ε∞ = 0.151 of unscreened exact exchange; the middle-range hybrid HISS; or plain r²SCAN, whose gap is too narrow. The cell has 160 sites, on r²SCAN's lattice, with a shifted 2×2×2 k-mesh and smooth cutoffs centred on 510 eV (HSE06 and HISS) and 570 eV (DD-r²SCAN and r²SCAN). Each charge's start came from a search of many sites, shapes and spins in r²SCAN and HSE06, on an earlier build. HSE06 relaxed those starts. To find two states that a downhill path joins, one charge's structure is then given the other charge and relaxed. Each method relaxed both states at those spins, and followed each along the line through the minima, with closed shells kept unpolarised. Lower electronic states were searched for at both minima's structures, and not at the other points. The points take a looser SCF tolerance than the default, which moved a test's energy by under 0.2 meV. Where the carrier leaves its orbital on the defect, the difference of the two curves is extended as a straight line. Levels have Kumagai and Oba's correction (Phys. Rev. B 89, 195205), and count from that method's own band edges. The ions beyond the cell are added, as a second vibration that a point charge displaces, to the relaxation energies, Huang–Rhys factors, light, barriers and cross-sections. Cross-sections follow Alkauskas, Yan and Van de Walle (Phys. Rev. B 90, 075202), on each method's anharmonic curves. All take HSE06's electron–phonon coupling with the bands within 26 meV of the edge, uncorrected for the cell's charge, and a point charge's Sommerfeld factor at HSE06's harmonic mean mass. That analysis is by our own code. There is no spin–orbit coupling, dispersion term, vibrational entropy or narrowing of the gap by vibrations.", "lab_check": {"result": "This kind missed most of the marks that were set before it was compared with measurements. Only its levels passed. The figures are HSE06's, mostly for Si, Ge and GaN, and no gate oxide or silicon nitride was checked.", "levels": "Passed in HSE06 and DD-r²SCAN, and missed in the other two. 55 of 57 were found, and missed by 0.13 eV on average (10% of the gap), and by up to 0.67. DD-r²SCAN's missed by 0.13, HISS's by 0.18 and r²SCAN's by 0.28. Differences within a host missed by 0.14 eV, which is 90% of their mean size, though those over 0.2 eV had the right sign in 93% of pairs. The only three in oxides (Ga₂O₃ and ZnO) were all about 0.4 eV too shallow (34 to 71% of their depth). HSE06's gaps of GaN and AlN are 8% too narrow, and the other hybrids' 5 to 16% too wide. Oxides' gaps may be further off.", "relaxation_energies": "Missed. 20 were too large by 0.17 eV on average (53% of the measured mean), as an offset and not a factor, and the other hybrids' were larger still. In GaN about 0.07 eV of that comes from how the measured ones are defined. Changes within a host were good to 28%, and those over 0.1 eV had the right sign in 96% of pairs. Ten phonon energies were 37% too low, largely as they leave out the ions beyond the cell.", "light": "Missed. All 16 energies were too low, by 0.45 eV on average (17%; DD-r²SCAN's missed by 12% and HISS's by 11%) and by up to 1.3 in ZnO, though changes over 0.2 eV within a host all had the right sign. Ten widths in GaN were within 11% on average, but their order was unreliable.", "cross_sections": "Missed badly. 30 of 44 got a value. The 16 that release under three times their relaxation energy were off by a median factor of 10, and by up to 10⁵. The other 14 were off by a median factor of about 6,000, and by up to 10¹⁰ or more, nearly all too low, as were all 7 at attractive centres.", "barriers": "Missed. The cross-sections' own had a value for only 11, which missed by 0.02 eV on average, or as much as their size. Of the 16 classical barriers on the curves, 8 were under 0.1 eV, and the rest were 0.12 to 2.3 eV. So a high barrier or a small cross-section here doesn't show that the real capture is slow."}, "known_error": "A random sample, of 69 levels of 25 defects, was repeated in HSE06 in a cell about twice as large, at one k-point. In gaps over 2 eV the levels moved by 0.3% of the gap on average, the relaxation energies by 1.5% of their mean and the barriers by 5% of theirs. In narrower gaps those were 1.3%, 7% and 27%, the last mostly in a few cases. Cross-sections typically moved under twofold, but at worst by over 10⁵ (in Ge). By the later, fuller set of those repeats, about one in nine distances between the minima, and one in seven Huang–Rhys factors, moved by 10% or more. Searching 26 crossings in all coordinates changed their barriers by about 20% of their mean, and lowered 5 by over 0.1 eV. In a small cell, VASP's HSE06 repeated 172 sums of the two relaxation energies to 0.3% of their mean in the wider gaps, and to 0.5% in the narrower. In one more it ended in another electronic state, and was 55% higher. A barrier that rests on an extended curve is rough. Searching 61 defects again, with three times the random moves, found a lower state at 7 of their 183 stable charges (4%).", "definitions": "Q is the mass-weighted distance along the straight line from the higher charge's minimum (x = 0) to the lower's (x = 1). A charge's relaxation energy is its energy at the other's structure above its own minimum. Its phonon energy is from the cell's curvature along Q about that minimum, and its Huang–Rhys factor counts the phonons in its relaxation. A barrier on the curves is the least classical energy at which the two states meet, with the carrier at its band's edge. Tunnelling or a crossing off the line can make a real activation energy far lower, and a repulsive centre's field adds to it. Marcus's is (released − λ)²/4λ, for the mean relaxation energy λ, where the two are within twofold. A capture is inverted if it releases more than the final charge's relaxation energy. Light's energies are vertical ones, between the level and that band's edge. They're given where they lie in the gap and both charges keep the carrier on the defect, and don't show that it glows. A width is at half height, for a Gaussian. It takes one vibration along the line for all those in the cell, and so is narrower than they would give wherever soft and stiff ones both take part. A cross-section is for direct capture by many phonons alone, into one final structure, and is the coefficient over √(3kT/m), with the density-of-states mass. It leaves out capture through excited or hydrogen-like states, other vibrations, Auger capture and light, so a real one can be far larger. The carrier is taken to be in its band, though many oxides trap holes by themselves. A host's atom between the sites, with an empty site beside it, has sometimes just swung aside by about 1 Å, with its bonds whole. A small v is a vacancy.", "notes_with_values_in_HSE06_unless_they_name_another_method": ["Some of these results are doubtful; see the notes after them."], "band_gap_eV": {"HSE06": 3.14, "DD-r²SCAN": 3.5, "HISS": 3.68, "r²SCAN": 2.61}, "level_above_valence_band_eV": {"HSE06": 0.69, "DD-r²SCAN": 0.81, "HISS": 0.64, "r²SCAN": 0.58}, "distance_between_the_minima_u½Å": {"HSE06": 1.39, "DD-r²SCAN": 1.37, "HISS": 1.18, "r²SCAN": 1.77}, "longest_move_of_an_atom_Å": {"HSE06": 0.24, "DD-r²SCAN": 0.24, "HISS": 0.18, "r²SCAN": 0.35}, "part_of_each_relaxation_energy_from_ions_beyond_the_cell_eV": 0.09, "states": [{"charge": 2, "net_spin_μB": 0, "structure_in_HSE06": "One F lies 0.86 Å from a 4-fold site of Si, with 1 C at 1.43 Å and 1 V at 1.88 Å. One V lies between the sites, with 1 F at 1.88 Å, 4 C at 1.91 to 2.04 Å and 3 Si at 2.52 Å. Those two atoms are 1.88 Å apart.", "relaxation_energy_eV": {"HSE06": 0.39, "DD-r²SCAN": 0.39, "HISS": 0.43, "r²SCAN": 0.35}, "phonon_energy_meV": {"HSE06": 37, "DD-r²SCAN": 38, "HISS": 46, "r²SCAN": 28}, "Huang_Rhys_factor": {"HSE06": 8.9, "DD-r²SCAN": 8.8, "HISS": 8.1, "r²SCAN": 10.0}}, {"charge": 1, "net_spin_μB": 1, "structure_in_HSE06": "One F lies 0.93 Å from a 4-fold site of Si, with 1 C at 1.43 Å and 1 V at 1.85 Å. One V lies 0.94 Å from a 4-fold site of Si, with 1 F at 1.85 Å, 4 C at 1.91 to 2.14 Å and 3 Si at 2.52 to 2.57 Å. Those two atoms are 1.85 Å apart.", "relaxation_energy_eV": {"HSE06": 0.39, "DD-r²SCAN": 0.39, "HISS": 0.42, "r²SCAN": 0.35}, "phonon_energy_meV": {"HSE06": 38, "DD-r²SCAN": 38, "HISS": 45, "r²SCAN": 32}, "Huang_Rhys_factor": {"HSE06": 8.7, "DD-r²SCAN": 8.7, "HISS": 8.2, "r²SCAN": 9.1}}], "electron_capture": {"reaction": "V_Si–F_i(+2) + e⁻ → V_Si–F_i(+1)", "centre": "attractive", "energy_released_eV": {"HSE06": 2.45, "DD-r²SCAN": 2.69, "HISS": 3.04, "r²SCAN": 2.03}, "barrier_rests_on_an_extended_curve_in": "HSE06, DD-r²SCAN, HISS and r²SCAN", "barrier_on_the_curves_eV": {"HSE06": "over 2.5", "DD-r²SCAN": "over 2.5", "HISS": "over 2.5", "r²SCAN": "over 2.5"}, "Marcus's_barrier_eV": {"HSE06": "over 2.5", "DD-r²SCAN": "over 2.5", "HISS": "over 2.5", "r²SCAN": 2.02}, "emitted_light_eV": {"HSE06": 2.06, "DD-r²SCAN": 2.3, "HISS": 2.61, "r²SCAN": 1.68}, "its_width_at_0_K_eV": {"HSE06": 0.34, "DD-r²SCAN": 0.34, "HISS": 0.38, "r²SCAN": 0.3}, "absorbed_light_that_frees_the_carrier_eV": {"HSE06": 2.84, "DD-r²SCAN": 3.08, "HISS": 3.47, "r²SCAN": 2.38}, "doubts_on_the_cross_section": "In HSE06 the capture releases over three times its relaxation energy, where one vibration gives far too little, and other routes usually take over. An attractive centre often captures much faster through its hydrogen-like states.", "direct_multiphonon_cross_section_at_300_K_cm²": {"HSE06": "under 1e-24", "DD-r²SCAN": "under 1e-24", "HISS": "under 1e-24", "r²SCAN": "under 1e-24"}, "in_HSE06": {"coupling_eV_per_u½Å": 0.02, "coupling_taken_at": "V_Si–F_i(+1)", "Sommerfeld_factor_at_300_K": 19.0}}, "hole_capture": {"reaction": "V_Si–F_i(+1) + h⁺ → V_Si–F_i(+2)", "centre": "repulsive", "energy_released_eV": {"HSE06": 0.69, "DD-r²SCAN": 0.81, "HISS": 0.64, "r²SCAN": 0.58}, "barrier_on_the_curves_eV": {"HSE06": 0.07, "HISS": 0.03, "r²SCAN": 0.06}, "Marcus's_barrier_eV": {"HSE06": 0.06, "DD-r²SCAN": 0.11, "HISS": 0.03, "r²SCAN": 0.04}, "emitted_light_eV": {"HSE06": 0.3, "DD-r²SCAN": 0.42, "HISS": 0.22, "r²SCAN": 0.23}, "absorbed_light_that_frees_the_carrier_eV": {"HSE06": 1.08, "DD-r²SCAN": 1.21, "HISS": 1.07, "r²SCAN": 0.93}, "direct_multiphonon_cross_section_at_300_K_cm²": {"HSE06": 2.5e-18, "DD-r²SCAN": 8e-19, "HISS": 3.5e-18, "r²SCAN": 5.1e-18}, "its_range_among_the_hybrids_in_decades": 0.6, "in_HSE06": {"coupling_eV_per_u½Å": 0.019, "coupling_taken_at": "V_Si–F_i(+2)", "Sommerfeld_factor_at_300_K": 0.0028, "coefficient_at_300_K_cm³_per_s": 2.3e-11, "cross_section_cm²": {"150 K": 3.4e-19, "450 K": 6.8e-18}, "its_activation_energy_near_300_K_eV": 0.07}}, "agreement_between_methods": {"the_level_lies": {"in the gap's lower half": "HSE06, DD-r²SCAN, HISS and r²SCAN"}, "the_lower_barrier_on_the_curves_is": {"the hole's": "HSE06, DD-r²SCAN, HISS and r²SCAN"}, "the_electron's_capture_is": {"inverted": "HSE06, DD-r²SCAN, HISS and r²SCAN"}, "the_hole's_capture_is": {"inverted": "HSE06, DD-r²SCAN, HISS and r²SCAN"}, "range_of_λ_among_the_hybrids_as_percent_of_its_mean": 9}, "atoms_in_HSE06": {"orbital_that_takes_the_carrier": "By Löwdin's projections at x = 0.5 and one k-point, which can make like atoms differ, it has 73% on V1 (mostly d) and 5% on C3 (mostly p), and 1% on the half of the atoms that is furthest from the defect.", "bonds_and_near_distances_that_change_most_Å_from_+2_to_+1": ["C5–V1 2.039 → 2.139", "C3–V1 1.909 → 1.992", "Si1–V1 2.517 → 2.575", "Si1–C3 1.874 → 1.822", "Si3–C5 2.006 → 1.960", "C3–Si2 1.902 → 1.866"], "columns": "atom | place at x = 0, in Å from the defect's middle | move to x = 1, in Å | moments at x = 0 and 1, in μB | Bader charges likewise", "nearest_atoms": ["V1 | -0.02 0.00 -0.94 | -0.02 0.03 0.08 | 0.00 0.89 | 1.72 1.67", "F1 | 0.02 0.00 0.94 | -0.02 -0.24 0.03 | 0.00 0.02 | -0.73 -0.73", "C1 | -0.02 0.00 2.37 | 0.00 0.00 0.01 | 0.00 0.00 | -1.55 -1.55", "C2 | -1.66 0.94 -0.67 | -0.04 0.02 0.01 | 0.00 -0.02 | -2.37 -2.49", "C3 | -0.02 -1.89 -0.67 | 0.00 -0.06 -0.04 | 0.00 0.01 | -2.37 -2.55", "C4 | 1.62 0.95 -0.68 | 0.04 0.02 0.01 | 0.00 0.00 | -2.37 -2.53", "C5 | -0.02 0.00 -2.98 | 0.00 -0.01 -0.02 | 0.00 0.03 | -2.62 -2.72", "Si1 | -0.02 -1.93 -2.55 | 0.00 0.02 0.01 | 0.00 0.02 | 2.83 2.87", "Si2 | 1.54 -2.67 0.08 | -0.03 0.00 -0.01 | 0.00 0.00 | 2.86 2.87", "Si3 | -0.02 0.00 -4.98 | 0.00 0.00 0.03 | 0.00 0.00 | 2.84 2.84"]}, "curves_in_HSE06": {"columns": "x | Q in u½Å | the cell's energy in eV above its own minimum, of V_Si–F_i(+2) | of V_Si–F_i(+1). Brackets mark a point that the curve leaves out, as one charge's electrons are changing their state there or before it, and a dash one that wasn't obtained.", "points": ["-2.54 | -3.52 | 2.616 | –", "-1.94 | -2.69 | 1.427 | –", "-1.33 | -1.85 | 0.628 | –", "-0.68 | -0.94 | 0.151 | (0.787)", "0.00 | 0.00 | 0.000 | 0.303", "0.25 | 0.35 | 0.019 | 0.174", "0.50 | 0.69 | 0.076 | 0.079", "0.75 | 1.04 | 0.170 | 0.020", "1.00 | 1.39 | 0.301 | 0.000", "1.66 | 2.31 | 0.833 | 0.155", "2.29 | 3.18 | 1.616 | 0.621", "2.90 | 4.03 | 2.678 | 1.413", "3.53 | 4.91 | 4.123 | 2.602"]}, "host_crystal": {"primitive_cell_Å": ["3.0779 0.0000 0.0000", "-1.5390 2.6655 0.0000", "0.0000 0.0000 10.0772"], "supercell_matrix": [[0, 4, 0], [2, -1, -1], [-5, -2, 0]], "nearest_image_Å": 12.3, "means_over_directions_in_r²SCAN": {"optical_permittivity": 6.64, "static_permittivity": 10.0, "mean_longitudinal_optical_phonon_meV": 121}, "masses_of_one_band_and_valley_in_HSE06": {"electron": {"density_of_states": 0.35, "harmonic_mean": 0.34}, "hole": {"density_of_states": 1.6, "harmonic_mean": 0.68}}}, "notes_on_the_results": {"notes_with_values_in_HSE06_unless_they_name_another_method": ["In V_Si–F_i(+2), V has left its site."]}, "run_times": ["HSE06 relaxation and search for lower electronic states in our DFT code, 3 runs (161 atoms): 35 to 51 s each on one H100.", "HSE06 in our DFT code: both charges' relaxations, the points of both curves, and the searches for lower electronic states (161 atoms): 278 s on one H100.", "HSE06 relaxation of the perfect supercell, and band edges in the primitive cell, in our DFT code (160 atoms): 17 s on one H200.", "HSE06 electron–phonon couplings with the band edges in our DFT code (161 atoms): 161 s on one H100.", "DD-r²SCAN in our DFT code: both charges' relaxations, the points of both curves, and the searches for lower electronic states (161 atoms): 364 s on one H100.", "DD-r²SCAN relaxation of the perfect supercell, and band edges in the primitive cell, in our DFT code (160 atoms): 17 s on one H200.", "HISS in our DFT code: both charges' relaxations, the points of both curves, and the searches for lower electronic states (161 atoms): 343 s on one H100.", "HISS relaxation of the perfect supercell, and band edges in the primitive cell, in our DFT code (160 atoms): 24 s on one H200.", "r²SCAN in our DFT code: both charges' relaxations, the points of both curves, and the searches for lower electronic states (161 atoms): 1,682 s on 32 vCPUs (AMD EPYC 9755).", "r²SCAN relaxation of the perfect supercell, and band edges in the primitive cell, in our DFT code (160 atoms): 28 s on 32 vCPUs (AMD EPYC)."]}